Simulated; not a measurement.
{"formula": "BiSbPo3", "space_group": "R3m", "property": "band gap", "method": {"name": "HSE06, without phonons or spin–orbit coupling, but for the values that name the coupling", "program": "dft", "known_error": "In our tests on 27 semiconductors to which it gave under 1 eV, HSE06 missed the measured gap by 0.2 eV on average."}, "notes": ["HSE06's band edges were sought on its k-mesh, at points where the ground state's bands lie at or near their edges, and where its own levels pointed to a narrower gap. So a place that symmetry doesn't fix is usually taken from those bands, and is only rough.", "The change that spin–orbit coupling makes to the gap is from HSE06 made self-consistent with it.", "In our tests on 16 gaps under 4 eV, HSE06 with the coupling was 0.2 eV narrower than measured on average, and it can be 1 eV narrower in an ionic crystal.", "Coordinates of k are in the reciprocal axes of the conventional cell.", "The remaining notes are on the crystal's structure and ground state.", "Nearly all the compounds of Po from which the hull is built are copies of like elements' compounds, so a missing competing phase is likelier than usual."], "caution": "Some of these results are doubtful; see the notes after them.", "structure": {"cell": {"a": 4.446, "c": 31.324}, "sites": [["Bi", "3a", 0, 0, 0], ["Sb", "3a", 0, 0, 0.2024], ["Po", "3a", 0, 0, 0.3915], ["Po", "3a", 0, 0, 0.5999], ["Po", "3a", 0, 0, 0.8137]], "relaxed_in": "r²SCAN+rVV10", "starting_structure": "a guess, made by putting other elements into another crystal's structure, with its cell estimated from like compounds, by learned potentials and a fit to DFT's volumes"}, "values": {"band_gap_eV": 0.05, "gap_type": "direct", "valence_top_at": "near k = (0, 0.02, 0.05)", "conduction_bottom_at": "near k = (0, 0.02, 0.05)", "least_direct_gap_eV": 0.05, "band_gap_with_spin_orbit_eV": 0.0}, "ground_state": {"method": "r²SCAN+rVV10", "program": "dft", "energy_above_hull_meV_per_atom": 4, "band_gap_eV": 0.0, "band_gap_with_spin_orbit_eV": 0.0, "magnetic_order": "none"}, "notes_on_the_results": {"notes": ["With the coupling, any gap is under 0.05 eV.", "The remaining notes are on the crystal's structure and ground state.", "The ground state's bands, in r²SCAN+rVV10, touch or overlap only slightly, and that functional can close a real gap.", "Spin–orbit coupling takes the ground state's density of states at the Fermi level from 0.01 to 0.05 per eV per atom."]}, "run_times": {"this_property": ["HSE06 single point with band energies, 5 runs (5 atoms, 100 k-points): from 70 s (bands at 9 k-points) to 2.1 min (bands at 19 k-points) on 16 vCPUs (Intel Xeon), summing to 8.8 min.", "HSE06+SOC single point with band energies (5 atoms, 100 k-points, bands at 3 k-points): 6.0 min on 32 vCPUs (Intel Xeon).", "Together these used 5.6 vCPU-hours."]}}